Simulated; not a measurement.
{"formula": "K2NaFeO3", "space_group": "Cmme", "property": "magnetic ground state among collinear orders", "method": {"name": "r²SCAN+U (U = 2.5 eV on Fe)", "program": "dft", "known_error": "On oxides and halides with a U in our tests, it told rightly whether a magnet has a net moment or is an antiferromagnet in 158 of 184, missed measured ordered moments by 0.3 μB on average, and gave an order to 10 of 11 that really have none. Its competing phases and elements may have used one too. Put on one zero, their energies agreed within 0.13 meV per atom in nine of ten, but about one magnetic run in fifty ended in another state."}, "notes": ["The moments are spins alone, and a site's is that within a sphere whose radius is about 0.4 of its atom's shortest bond.", "A label such as O2 counts that element's sites, in the structure's order.", "In our tests on oxides, the gap in r²SCAN with a U missed measured ones by 0.5 eV on average, and was about as often too wide as too narrow."], "caution": "Some of these results are doubtful; see the notes after them.", "structure": {"cell": {"a": 6.209, "b": 10.982, "c": 6.671}, "sites": [["K", "4a", 0.25, 0, 0], ["K", "4g", 0, 0.25, 0.3433], ["Na", "4b", 0.25, 0, 0.5], ["Fe", "4g", 0, 0.25, 0.8342], ["O", "4e", 0.25, 0.25, 0], ["O", "8m", 0, 0.1063, 0.6862]], "relaxed_in": "r²SCAN+U (U = 2.5 eV on Fe)", "starting_structure": "a calculated one from the Materials Project"}, "values": {"magnetic_order": "antiferromagnetic", "kind_of_order_is_decided_in_this_method": true, "net_moment_μB_per_formula_unit": 0.0, "site_moments_μB": {"Fe": [3.66, -3.66], "O2": [0.19, -0.19]}, "list_of_orders": [{"order": "the ground state's order (spins opposed in all of the Fe–Fe pairs at 3.85 Å, none at 5.44 Å, none at 5.92 Å and all at 6.69 Å)", "energy_meV_per_magnetic_atom": -161}, {"order": "spins opposed in all of the Fe–Fe pairs at 3.85 Å, all at 5.44 Å, all at 5.92 Å and none at 6.69 Å", "energy_meV_per_magnetic_atom": -160}, {"order": "spins opposed in all of the Fe–Fe pairs at 3.85 Å, all at 5.44 Å, none at 5.92 Å and none at 6.69 Å", "energy_meV_per_magnetic_atom": -159}, {"order": "spins opposed in all of the Fe–Fe pairs at 3.85 Å, none at 5.44 Å, all at 5.92 Å and all at 6.69 Å", "energy_meV_per_magnetic_atom": -158}, {"order": "parallel spins", "energy_meV_per_magnetic_atom": 0}]}, "ground_state": {"method": "r²SCAN+U", "program": "dft", "energy_above_hull_meV_per_atom": 0}, "notes_on_the_results": {"notes": ["By their coarse meshes of k-points, the list's energies can be several meV off.", "Spins are opposed in all of the Fe–Fe pairs at 3.81 Å and in none at 5.43 Å. The pairs that O bridges at over 140° are Fe–O–Fe at 3.81 Å (180°), all opposed.", "This is the lowest state found from 11 collinear starts. The list's distances and energies, per Fe, are from rougher runs with fewer k-points, on the structure relaxed from parallel spins. With the two compared states relaxed and with the full k-points, this state lies 166 meV per Fe below parallel spins. The list leaves out further states, from −83 up."]}}